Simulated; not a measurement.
{"formula": "ErCuW2O8", "space_group": "P2/c", "property": "refractive index and optical absorption", "method": {"name": "r²SCAN by independent particles, moved to HSE06's gap, without excitons, local fields, phonons or spin–orbit coupling", "program": "our DFT code", "known_error": "We have no test with 4f electrons held in the core, and in our tests on 54 other crystals with direct gaps over 1.2 eV, it missed the refractive index measured below the gap by 3% on average."}, "notes": ["If p, d or f levels of W form a band edge, spin–orbit coupling mixes them, which can brighten a weak or forbidden transition, though not one that parity forbids. The 4f electrons of Er are held in the core, so every transition from or to them is missing, and the real crystal can absorb light below these onsets.", "The onsets share the error of HSE06's gap. In our tests on 25 oxides of early transition metals to which it gave 2 to 4 eV, HSE06 missed the measured gap, mostly an edge of absorption, by 0.4 eV on average, and was usually too wide.", "Coordinates of k are in the reciprocal axes of the conventional cell.", "The remaining notes are on the crystal's structure and ground state.", "Er is calculated as trivalent, with its 4f electrons held in the core, so their moment and levels are left out. Its PAW file is pslibrary's, regenerated with an added f projector that was set by agreement with VASP.", "r²SCAN binds monovalent Cu in oxides too weakly against divalent Cu and the metal, by about 0.1 eV for each Cu atom in our test against measurement. So it makes Cu₂O unstable against CuO and Cu, though the real one is stable.", "r²SCAN puts Cu's and Ag's filled d levels too high, so such a compound's gap is typically 0.8 to 1.5 eV too narrow, and can close.", "The ground state's values with spin–orbit coupling are our DFT code's without it, plus the changes that VASP finds in r²SCAN, since our DFT code can't add it with our PAW files that hold 4f electrons in the core."], "caution": "Some of these results are doubtful; see the notes after them.", "structure": {"cell": {"a": 4.982, "b": 5.845, "c": 10.828, "beta": 114.04}, "sites": [["Er", "2e", 0, 0.188, 0.25], ["Cu", "2f", 0.5, 0.7868, 0.25], ["W", "4g", 0.2352, 0.3217, 0.9844], ["O", "4g", 0.1513, 0.4143, 0.6143], ["O", "4g", 0.2137, 0.1305, 0.1095], ["O", "4g", 0.2712, 0.1306, 0.8621], ["O", "4g", 0.3478, 0.387, 0.4056]], "relaxed_in": "r²SCAN", "starting_structure": "a calculated one from the Materials Project"}, "values": {"refractive_index_at_long_wavelengths": 2.42, "electronic_permittivity": 5.84, "refractive_index_at_589_nm": 2.78, "refractive_index_at_589_nm_by_polarisation": {"along b": 2.5, "at 35° from a": 2.75, "at 11° from c": 3.05}, "birefringence_at_long_wavelengths": 0.334, "birefringence_at_589_nm": 0.553, "abbe_number": null, "onset_of_direct_absorption_at_1_per_μm_eV": 2.29, "onset_above_band_gap_eV": 0.22, "onset_of_direct_absorption_at_10_per_μm_eV": 2.45, "direct_absorption_at_589_nm_per_μm": 0, "efficiency_of_an_ideal_solar_cell_0.5_μm_thick_by_direct_absorption_percent": 14.9}, "ground_state": {"method": "r²SCAN", "program": "our DFT code", "energy_above_hull_meV_per_atom": 13, "magnetic_order_without_4f_moments": "none"}, "notes_on_the_results": {"notes": ["Every transition is moved up by 1.01 eV, which makes the least direct gap 2.27 eV, as in HSE06. The band gap in HSE06 is 2.06 eV, and without phonons nothing is absorbed between the two.", "The transition across r²SCAN's least direct gap, at a point near k = (0.25, 0.5, 0.14), is weak: its Kane energy 2|p|²/m is 0.02 eV, as a mean over polarisations. No transition at that point up to 3.0 eV higher has a mean Kane energy of 1 eV.", "The polarisations' onsets lie close together: their spread, from where one reaches 1 per μm to where all do, is 0.04 eV.", "Up to 9 eV, the mean ε₂, smoothed by 0.1 eV, has peaks of 5.9 at 3.2 eV and 6.4 at 6.7 eV.", "The mean index rises by 0.3539 from 656 to 486 nm, for an Abbe number of 5.0, which doesn't count, since the crystal absorbs at or near those wavelengths.", "Sunlight (AM1.5G) offers 13.2 mA/cm² above the band gap of 2.06 eV, of which a film 500 nm thick on a mirror, with no reflection at its front, absorbs 9.2 by direct transitions. With only the radiative loss of a perfect absorber with that gap, a film's efficiency would be 14.9%.", "Spin–orbit coupling, which is left out, narrows the least direct gap by an estimated 0.06 eV, and may move the onsets by as much."]}, "run_times": {"this_property": ["Our DFT code, HSE06 single point with band energies (24 atoms, 60 k-points, bands at 7 k-points): 6.4 min on 16 vCPUs (AMD EPYC).", "Our DFT code, r²SCAN single point with independent-particle optics (24 atoms, 75 k-points, 202 bands, k·p interpolation between the k-points): 2.2 min on 4 vCPUs (AMD EPYC).", "Our DFT code, r²SCAN single point with independent-particle optics (24 atoms, 75 k-points, 1 k-point for the optics, 61 empty bands): 51 s on 4 vCPUs (AMD EPYC).", "Together these used 1.9 vCPU-hours."]}}